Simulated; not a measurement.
{"formula": "RuRh4Pd", "space_group": "P4/mmm", "property": "plasma frequency and Fermi velocity", "method": {"name": "r²SCAN", "program": "The DFT code and BoltzTraP2 26.3.1", "known_error": "In our tests on 28 metals, its plasma frequencies missed the measured ones by 13% in the median and were mostly too high, most of all in the magnets Fe and FeSn, at 1.7 and 2.6 times the measured."}, "notes": ["BoltzTraP2 interpolated the bands from 3996 irreducible k-points. The sums over the Fermi surface are at 300 K, without spin–orbit coupling. The plasma frequency is Drude's, unscreened. All electrons are taken to have one mean free path λ, which isn't calculated. Correlations that make electrons heavier are left out.", "These are the figures of the magnetic order that is given, and can change much with that order."], "caution": "The crystal's structure or ground state is in some doubt; see the notes after the results.", "structure": {"cell": {"a": 2.688, "c": 11.522}, "sites": [["Ru", "1a", 0, 0, 0], ["Rh", "2g", 0, 0, 0.328], ["Rh", "2h", 0.5, 0.5, 0.1624], ["Pd", "1d", 0.5, 0.5, 0.5]], "relaxed_in": "r²SCAN", "starting_structure": "a calculated one from the Alexandria database"}, "values": {"plasma_frequency_eV": 7.45, "rms_fermi_velocity_1e5_m_per_s": 4.69, "resistivity_times_mean_free_path_1e-16_ohm_m2": 4.5, "lowest_plasma_frequency_eV": 6.35, "highest_plasma_frequency_eV": 7.94, "resistivity_times_mean_free_path_along_best_axis_1e-16_ohm_m2": 3.97, "resistivity_times_mean_free_path_along_worst_axis_1e-16_ohm_m2": 6.15, "spin_polarisation_of_current_percent": -8}, "ground_state": {"method": "r²SCAN", "program": "dft", "energy_above_hull_meV_per_atom": 53, "magnetic_order": "ferromagnetic", "kind_of_order_is_decided_in_this_method": false}, "notes_on_the_results": {"notes": ["The plasma frequency is 7.94 eV in the ab plane and 6.35 along c, with a root mean square of 7.45.", "The resistivity times λ is 3.97 × 10⁻¹⁶ Ω m² in the ab plane and 6.15 along c, with a harmonic mean of 4.50.", "The mean plasma frequency is 5.05 eV for the majority spin and 5.47 eV for the minority spin, which add in squares. In these sums the two spins have 0.66 and 0.68 states per eV and atom, with root-mean-square velocities of 4.53 and 4.85 × 10⁵ m/s. With one relaxation time, the current's spin polarisation is 8%, in favour of the minority spin.", "The remaining notes are on the crystal's structure and ground state.", "The magnetic order is undecided, since the lowest states are too close to rank with confidence. DFT often gives a metal weak moments that the real one lacks, so this one's may not be real."]}, "run_times": {"this_property": ["r²SCAN single point with band energies, 17 runs (6 atoms, 1,296 k-points, spin-polarised): from 12 s (bands at 571 k-points) to 23 s (bands at 320 k-points) on 16 vCPUs (AMD EPYC), summing to 5.0 min.", "BoltzTraP2, band interpolation and Boltzmann transport, 4 runs (6 atoms, 28 bands): from 19 s (98 irreducible k-points) to 45 s (225 irreducible k-points) on 4 vCPUs (Intel Xeon), summing to 2.1 min.", "BoltzTraP2, band interpolation and Boltzmann transport (6 atoms, 28 bands, 3,996 irreducible k-points): 1.7 min on 32 vCPUs (AMD EPYC).", "Together these used 2.4 vCPU-hours."]}}